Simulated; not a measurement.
{"formula": "C4H12Br4Se2Te", "space_group": "P2_1/c", "property": "relaxed structure and formation energy", "method": {"name": "r²SCAN+rVV10", "program": "dft", "known_error": "On molecular and organic crystals with hydrogen in our tests, none with a Hubbard U, it put 14 formation energies 0.1 eV per atom below their measured enthalpies, and made volumes 5% too small, on average. Its competing phases and elements may have used any of our builds. Put on one zero, their energies agreed within 0.13 meV per atom in nine of ten, but about one magnetic run in fifty ended in another state."}, "notes": ["The values with spin–orbit coupling rest on a further run, with no atom moved. All the others leave it out.", "The hull is built from a list of measured and predicted phases of these elements, in the same method. Most of those were relaxed by a learned potential and then loosely by DFT, which in a few left the potential's cell as it was.", "The formation energy leaves out zero-point energy, which matters with so much hydrogen.", "The cohesive energy is relative to free atoms, and not to free molecules.", "The groups are judged by their atoms' distances, and leave out bonds to metals.", "A label such as C1 counts that element's sites, in the structure's order.", "Our list of phases has no other structure of this formula, so none was compared.", "With spin–orbit coupling a gap in r²SCAN+rVV10 is usually too narrow, so it needn't be nearer the real one than the gap without."], "caution": "Some of these results are doubtful; see the notes after them.", "values": {"formation_energy_eV_per_atom": -0.223, "energy_above_hull_meV_per_atom": 32, "cohesive_energy_eV_per_atom": 3.38, "band_gap_eV": 1.79, "gap_is_direct": true, "least_direct_gap_eV": 1.79, "density_g_per_cm3": 3.12, "volume_Å3_per_atom": 15.38, "magnetic_order": "none", "formation_energy_with_spin_orbit_eV_per_atom": -0.22, "band_gap_with_spin_orbit_eV": 1.61, "least_direct_gap_with_spin_orbit_eV": 1.61, "covalent_groups_of_non_metals_per_formula_unit": {"C2H6Se": 2, "TeBr4": 1}, "dimensions_of_bonding": 0, "is_polar": false, "nearest_neighbours_Å": {"C–H": 1.09, "C–Se": 1.95, "Te–Br": 2.69}, "neighbours": {"C1 and C2": "3 H at 1.09 Å and 1 Se at 1.95 Å", "H1, H2, H3, H4, H5 and H6": "1 C at 1.09 Å", "Te": "4 Br (2 at 2.69 and 2 at 2.70 Å) and 2 Se at 2.92 Å [TeBr₄Se₂ octahedron]", "Se": "2 C at 1.95 Å (96° apart) and 1 Te at 2.92 Å", "Br1 and Br2": "1 Te at 2.69 to 2.70 Å"}, "lowest_mixture_of_other_formulas": [{"formula": "CH4", "space_group": "I-43m", "share_of_atoms": 0.652, "formation_energy_eV_per_atom": -0.258, "structure_is_from": "the Materials Project"}, {"formula": "TeBr4", "space_group": "C2/c", "share_of_atoms": 0.217, "formation_energy_eV_per_atom": -0.4, "structure_is_from": "the Materials Project"}, {"formula": "Se", "share_of_atoms": 0.087}, {"formula": "C", "share_of_atoms": 0.043}], "energy_above_that_mixture_meV_per_atom": 32}, "measured": ["Measured at 100 K: a = 6.720 Å, b = 13.138 Å, c = 9.055 Å and β = 116.94° (Hector et al., Dalton Transactions, 2012; COD 7020207). The relaxed volume is 0.7% smaller. In the measured cell, the relaxed fractional coordinates put every atom within 0.19 Å of its measured place.", "Measured: volume 15.49 Å³/atom (100 K, diffraction)."], "structure": {"cell": {"a": 6.669, "b": 13.321, "c": 8.813, "beta": 115.34}, "sites": [["C", "4e", 0.1217, 0.2325, 0.634], ["C", "4e", 0.4479, 0.1301, 0.3625], ["H", "4e", 0.0077, 0.2352, 0.1796], ["H", "4e", 0.0315, 0.2027, 0.5078], ["H", "4e", 0.2256, 0.1745, 0.7177], ["H", "4e", 0.3131, 0.1144, 0.3976], ["H", "4e", 0.447, 0.5646, 0.1186], ["H", "4e", 0.4548, 0.695, 0.0711], ["Te", "2a", 0, 0, 0], ["Se", "4e", 0.3212, 0.1633, 0.1247], ["Br", "4e", 0.1333, 0.5377, 0.2568], ["Br", "4e", 0.3009, 0.6316, 0.7045]], "relaxed_in": "r²SCAN+rVV10", "before_relaxation": {"source": "a measured one from the Crystallography Open Database", "space_group": "P2_1/c", "cell": {"a": 6.72, "b": 13.138, "c": 9.055, "beta": 116.94}, "sites": [["C", "4e", 0.1151, 0.228, 0.6247], ["C", "4e", 0.4488, 0.1348, 0.3563], ["H", "4e", 0.0157, 0.2441, 0.1671], ["H", "4e", 0.0259, 0.2019, 0.5122], ["H", "4e", 0.2035, 0.1724, 0.6968], ["H", "4e", 0.3321, 0.1155, 0.3875], ["H", "4e", 0.4456, 0.5784, 0.1196], ["H", "4e", 0.4721, 0.695, 0.0804], ["Te", "2a", 0, 0, 0], ["Se", "4e", 0.3137, 0.1657, 0.1207], ["Br", "4e", 0.1445, 0.5425, 0.276], ["Br", "4e", 0.2994, 0.6286, 0.7148]]}}, "notes_on_the_results": {"notes": ["DFT reaches this structure both by itself and after a learned potential has taken the relaxation's first steps. No distortion of lower symmetry was looked for, except any that an order of spins or orbitals brings, so the crystal may be unstable against one.", "The strongest bonds, judged by their lengths, form separate C₄H₁₂TeSe₂Br₄ groups, and the shortest contact between those is H–H at 2.72 Å. Between atoms other than H it is C–Br at 3.45 Å.", "The formation energy is relative to graphite, H₂ molecules, trigonal Te, trigonal Se and solid Br₂.", "The relaxed crystal is itself among the listed phases, and the Materials Project or the COD lists a sample in its space group.", "No moments survive from a start with parallel spins.", "The band gap is direct, at the zone-boundary point k = (0.5, 0, 0). The conduction bands are as low at Γ, to within 0.01 eV. Here k is in the reciprocal axes of the conventional cell.", "In our tests on crystals of molecules, so narrow a gap in r²SCAN+rVV10 was typically 25 to 40% narrower than HSE06's, which may itself be too narrow."]}, "run_times": {"relaxation_and_ground_state": ["The learned potential PET-MAD, first guess at the structure, which DFT may not use (46 atoms): 18 s on 4 vCPUs (Intel Xeon).", "r²SCAN+rVV10 single point, 3 runs (46 atoms, 12 k-points): from 4 s to 32 s (spin-polarised) on 16 vCPUs, summing to 53 s.", "r²SCAN+rVV10 relaxation, 5 runs (46 atoms): from 12 s (12 k-points, 2 steps) to 77 s (12 k-points, 12 steps) on 16 vCPUs, summing to 2.8 min.", "r²SCAN+rVV10 single point with band energies, 3 runs (46 atoms, 12 k-points): from 11 s (bands at 20 k-points) to 79 s (bands at 69 k-points) on 16 vCPUs (Intel Xeon), summing to 2.0 min.", "r²SCAN+rVV10+SOC single point with band energies, 2 runs (46 atoms, 12 k-points): 16 s (bands at 11 k-points) and 27 s (with a search for the band edges over many further k-points) on 16 vCPUs.", "Together these used 1.7 vCPU-hours."]}}